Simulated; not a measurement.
{"formula": "Rh2AuAl3", "space_group": "P4/mmm", "property": "optical response and colour of a metal", "method": {"name": "r²SCAN", "program": "dft", "known_error": "In our tests on 21 metals, its reflectance near 633 nm missed the measured one by 4 percentage points in the median, but by 19 to 28 in copper, TiN and AuAl₂, and in an earlier test by 38 in VN."}, "notes": ["The spectrum is that of independent particles, without local fields or spin–orbit coupling. The free electrons' damping isn't calculated, but taken as 0.1 eV. The transitions between bands are smeared by 0.1 eV, and their lifetimes, which would smooth peaks and dips, are left out.", "A reflectance is a flat surface's at normal incidence, and the colour is that of its mirror reflection in daylight. They and ε are means over polarisations. The film is free-standing and has that mean ε, and the sunlight is AM1.5G. The sphere is far smaller than the wavelength, and a value for a range is a mean over photon energy. The dip is the lowest clear local minimum from 390 to 750 nm, and its place is only rough.", "The lowest plasmon is taken as the first energy at which ε₁ rises through zero with an ε₂ under 2, or under 5 if that zero is sharp. The strongest peak of energy loss can lie far higher. Over 8 eV ε₁ often grazes zero, so the plasmon can be many eV wide, and another zero could have counted. Its energy hasn't been tested against measurement."], "structure": {"cell": {"a": 2.979, "c": 9.57}, "sites": [["Rh", "2g", 0, 0, 0.3407], ["Au", "1a", 0, 0, 0], ["Al", "1d", 0.5, 0.5, 0.5], ["Al", "2h", 0.5, 0.5, 0.187]], "relaxed_in": "r²SCAN", "starting_structure": "a calculated one from the Alexandria database"}, "values": {"unscreened_plasma_energy_of_free_electrons_eV": 5.67, "least_unscreened_plasma_energy_over_polarisations_eV": 5.52, "polarisation_of_plasmon_and_onset": "none, as they are those of the mean ε", "lowest_plasmon_eV": 19.08, "interband_onset_eV": null, "reflectance_percent": {"450 nm": 46, "550 nm": 45, "633 nm": 62, "650 nm": 65}, "permittivity_at_633_nm": {"ε1": -8.0, "ε2": 9.3}, "dip_in_reflectance": {"wavelength_nm": 550, "reflectance_percent": 44}, "interband_ε2": {"0.5 eV": 51, "0.75 eV": 46, "1 eV": 41, "1.25 eV": 28, "1.5 eV": 22, "2 eV": 8.5, "3 eV": 9.3, "5 eV": 5.5}, "plasmonic_quality_−ε1/ε2_at_633_nm": 0.86, "colour_CIELAB": {"L*": 75, "a*": 7, "b*": 3, "C*": 7}, "sunlight_absorbed_by_an_opaque_piece_percent": 36, "daylight_through_a_10_nm_film_percent": 39, "width_of_hyperbolic_range_eV": 0.0, "absorption_of_a_small_sphere_in_water_um2_per_um3": {"400 to 700 nm": 23, "700 to 1350 nm": 4.7}, "mean_interband_ε2_from_800_to_2500_nm": 37}, "ground_state": {"method": "r²SCAN", "program": "dft", "energy_above_hull_meV_per_atom": 55, "magnetic_order": "none"}, "notes_on_the_results": {"notes": ["The free electrons' plasma energy is 5.67 eV (5.5 across c and 6.0 along c). The mean ε₁ first rises through zero at 2.87 eV, but with an ε₂ of 9.2 that is too damped to count as a plasmon. The lowest zero that is sharp, or has little loss, is the plasmon at 19.08 eV.", "Up to 8 eV, the mean ε₂ of the transitions between bands has local peaks of 12 at 2.4 eV and 7.2 at 6.7 eV. It is already over 1 at 0.3 eV, the lowest energy that is looked at, so no onset is given. A clear window, in which it stays under 1 just above the plasmon, is looked for only where the plasmon lies under 5 eV.", "At 633 nm, by axis, ε is −4.8 + 9.1i across c and −14 + 9.7i along c. Depending on the polarisation, it reflects 55% across c and 76% along c, a contrast of 21 points.", "Between 0.5 and 5 eV, a small sphere of it in water absorbs with its most prominent peak at 4.41 eV, where its cross-section for each volume is 57 μm² per μm³ and ε is −1.5 + 7.0i for the polarisation that absorbs most. The sphere's plasmon needs ε₁ near −3.5 and a small ε₂.", "From 2.18 eV to 3.39 eV, ε₁ is negative for one polarisation and positive for another, and that is the widest of several such stretches. But to count as hyperbolic it has to be larger in size than ε₂ in both, and no such range is 0.05 eV wide. Within that stretch it comes nearest at 2.88 eV, where ε is 2.3 + 10i across c and −4.5 + 6.9i along c."]}, "run_times": {"this_property": ["r²SCAN single point with independent-particle optics (6 atoms, 726 k-points, 363-point k-mesh for the optics, 69 bands, k·p interpolation between the k-points): 52 s on 4 vCPUs (Intel Xeon)."]}}